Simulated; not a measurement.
{"formula": "KBr4", "space_group": "P-1", "property": "band gap", "method": {"name": "HSE06, without phonons or spin–orbit coupling, but for the values that name the coupling", "program": "dft", "known_error": "In our tests on 150 semiconductors to which it gave 1 to 4 eV, HSE06 missed the measured gap by 0.3 eV on average, and was up to about 1 eV too narrow in ionic ones."}, "notes": ["HSE06's band edges were sought on its k-mesh, at points where the ground state's bands lie at or near their edges, and where its own levels pointed to a narrower gap. So a place that symmetry doesn't fix is usually taken from those bands, and is only rough.", "In our tests on 16 gaps under 4 eV, HSE06 with the coupling was 0.2 eV narrower than measured on average, and it can be 1 eV narrower in an ionic crystal.", "Coordinates of k are in the reciprocal axes of the conventional cell."], "values": {"band_gap_eV": 2.69, "gap_type": "indirect", "valence_top_at": "near k = (0.18, −0.24, 0.09)", "conduction_bottom_at": "near k = (−0.05, 0.3, 0.36)", "least_direct_gap_eV": 2.73, "least_direct_gap_at": "near k = (−0.05, 0.3, 0.36)", "band_gap_with_spin_orbit_eV": 2.62}, "structure": {"cell": {"a": 4.513, "b": 8.227, "c": 9.843, "alpha": 102.45, "beta": 93.04, "gamma": 109.32}, "sites": [["K", "2i", 0.176, 0.6819, 0.7637], ["Br", "1a", 0, 0, 0], ["Br", "1h", 0.5, 0.5, 0.5], ["Br", "2i", 0.1535, 0.0264, 0.2608], ["Br", "2i", 0.3475, 0.7307, 0.4], ["Br", "2i", 0.4563, 0.5734, 0.1152]], "relaxed_in": "r²SCAN+rVV10", "starting_structure": "a calculated one from the Alexandria database"}, "ground_state": {"method": "r²SCAN+rVV10", "program": "dft", "energy_above_hull_meV_per_atom": 32, "band_gap_eV": 1.98, "magnetic_order": "none"}, "notes_on_the_results": {"notes": ["The gap with spin–orbit coupling is HSE06's, less the 0.07 eV that the coupling takes from the gap in r²SCAN on this structure."]}, "run_times": {"this_property": ["HSE06 single point with band energies (10 atoms, 30 k-points, bands at 14 k-points): 16 s on 16 vCPUs (Intel Xeon).", "r²SCAN single point (10 atoms, 30 k-points): 6 s on 4 vCPUs (AMD EPYC).", "r²SCAN single point (10 atoms, 140 k-points): 8 s on 16 vCPUs (Intel Xeon).", "r²SCAN single point with band energies, 3 runs (10 atoms, 30 k-points): from 5 s (bands at 138 k-points) to 7 s (bands at 84 k-points) on 16 vCPUs (AMD EPYC), summing to 17 s.", "r²SCAN single point with band energies (10 atoms, 30 k-points, bands at 30 k-points): 10 s on 4 vCPUs (AMD EPYC).", "r²SCAN+SOC single point with band energies (10 atoms, 30 k-points, with a search for the band edges over many further k-points): 15 s on 16 vCPUs (AMD EPYC).", "Together these used 16 vCPU-minutes.", "Of these, the runs added for a study of the band edges with spin–orbit coupling (methods run: r²SCAN, r²SCAN+SOC) used 12 vCPU-minutes.", "A calculation may also rest on runs that weren't added for it."]}}